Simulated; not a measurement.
{"formula": "Sr2NiH5", "space_group": "I4mm", "property": "effective masses", "method": {"name": "r²SCAN without spin–orbit coupling or phonons, as the bare bands' conductivity masses, averaged over each edge's carriers at 300 K", "program": "The DFT code and BoltzTraP2 26.3.1", "known_error": "We have no test on magnets, whose masses depend strongly on the functional."}, "notes": ["A carrier's mass is the harmonic mean over directions.", "The distance to the next band is the least at one k-point, among the states within 0.1 eV of the edge.", "The masses are averaged over magnetic domains.", "The moments are held in their order, which a real crystal may have lost at 300 K. Another order, even of nearly the same energy, can halve or double a heavy mass.", "The remaining notes are on the crystal's structure and ground state.", "r²SCAN can choose the wrong magnetic order, or give one to a crystal that really has none."], "caution": "Some of these results are doubtful; see the notes after them.", "structure": {"cell": {"a": 5.283, "c": 7.389}, "sites": [["Sr", "4b", 0, 0.5, 0], ["Ni", "2a", 0, 0, 0.2359], ["H", "2a", 0, 0, 0.0153], ["H", "8c", 0.2172, 0.2172, 0.2591]], "relaxed_in": "r²SCAN", "starting_structure": "a calculated one, made by putting other elements into a structure from the Materials Project or the Crystallography Open Database and relaxing it with the learned potential PET-OMat"}, "values": {"electron_mass_mₑ": 0.96, "electron_masses_by_direction_mₑ": {"in the ab plane": 1.2, "along c": 0.66}, "electron_density_of_states_mass_mₑ": 1.1, "effective_density_of_conduction_states_at_300_K_per_cm3": 3.1e+19, "distance_to_the_next_conduction_band_of_its_spin_eV": 1.41, "hole_mass_mₑ": 2.4, "hole_masses_by_direction_mₑ": {"in the ab plane": 1.6, "along c": 25}, "hole_density_of_states_mass_mₑ": 6.3, "effective_density_of_valence_states_at_300_K_per_cm3": 3.9e+20, "distance_to_the_next_valence_band_of_its_spin_eV": 0.57}, "ground_state": {"method": "r²SCAN", "program": "dft", "energy_above_hull_meV_per_atom": 18, "magnetic_order": "antiferromagnetic"}, "notes_on_the_results": {"notes": ["HSE06 puts a band edge in another valley, so the masses may differ from these.", "The gap of these bands, 0.29 eV, is well under HSE06's, 0.94, but HSE06 can overstate the gaps of such compounds, so either may be the nearer.", "The real crystal may be a metal, without these band edges.", "The magnetic cell is twice as large as the crystal's primitive cell. That folds the bands, so the next band can be the same one, brought from another wavevector.", "The remaining notes are on the crystal's structure and ground state.", "Calculated moments can open a gap as narrow as this crystal's in one that is really a metal, as r²SCAN's do in TaSe₂, though a real gap may also be wider."]}, "run_times": {"this_property": ["r²SCAN single point with band energies, 6 runs (16 atoms, 192 k-points, spin-polarised): from 11 s (bands at 1 k-point) to 65 s (bands at 320 k-points) on 16 vCPUs, summing to 3.4 min.", "BoltzTraP2, band interpolation and Boltzmann transport (16 atoms, 4 bands, 553 irreducible k-points): 5 s on 4 vCPUs (AMD EPYC).", "Together these used 54 vCPU-minutes."]}}